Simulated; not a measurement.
{"formula": "AgHg2GaS4", "space_group": "I-42m", "property": "Seebeck coefficient against doping and temperature", "of": {"carriers": "electrons"}, "method": {"name": "Boltzmann equation at a constant relaxation time, on r²SCAN's bands with spin–orbit coupling", "program": "The DFT code and BoltzTraP2 26.3.1", "known_error": "In our tests on 18 doped crystals with gaps under 1 eV in r²SCAN, it missed 76 measured coefficients by 24 μV/K in the median, and nine in ten by under 100."}, "notes": ["BoltzTraP2 interpolated the bands from 228 k-points that symmetry leaves distinct, and misses further points near the edges by about 1 meV.", "The undoped values hang on the gap, and the coefficient above all on the assumption that electrons and holes have the same relaxation time. At 300 K they hold only for a perfect crystal, since a real one's defects can outnumber so few carriers. At 300 K the coefficient can be tens of μV/K off, since the sums count no state over 18 kT from the Fermi level.", "Each mass is that of one parabolic band with as many electrons and the same conductivity or Seebeck coefficient. Those are of the electrons alone, and count the undoped crystal's own among them.", "The values without an axis are for grains of all orientations side by side.", "While one sign of carrier conducts, the coefficient depends on how the relaxation time changes with energy, and not on its length. The second set of values has scattering in proportion to the density of states, which in doped crystals missed measurements by more, nearly always falling short, and sometimes had the wrong sign.", "The highest power factor is sought among the dopings of 10¹⁷ to 10²¹ per cm³ that give the coefficient the carriers' own sign, and leave the Fermi level within 0.5 eV of the gap.", "Doping only moves the Fermi level in the static crystal's bands, which is crude at 10²¹ per cm³. Phonon drag and polarons are left out, and whether the crystal can be so doped or so heated isn't calculated.", "The remaining notes are on the crystal's structure and ground state.", "r²SCAN puts Cu's and Ag's filled d levels too high, so such a compound's gap is typically 0.6 to 1.1 eV too narrow, and can close."], "caution": "Some of these results are doubtful; see the notes after them.", "structure": {"cell": {"a": 5.841, "c": 11.124}, "sites": [["Ag", "2a", 0, 0, 0], ["Hg", "4d", 0, 0.5, 0.25], ["Ga", "2b", 0, 0, 0.5], ["S", "8i", 0.2304, 0.2304, 0.3856]], "relaxed_in": "r²SCAN", "starting_structure": "a calculated one, made by putting other elements into a structure from the Materials Project or the Crystallography Open Database and relaxing it with the learned potential PET-OMat"}, "values": {"net_doping_per_cm3": [1e+18, 1e+19, 1e+20, 1e+21], "seebeck_coefficient_microvolt_per_K": {"300 K": [-196, -66, null, null], "600 K": [-285, -126, -45, null], "900 K": [-229, -171, -67, null]}, "seebeck_coefficient_with_scattering_by_density_of_states_microvolt_per_K": {"300 K": [-141, -28, null, null], "600 K": [-221, -66, -5, null], "900 K": [-204, -101, -10, null]}, "seebeck_coefficient_by_axis_microvolt_per_K": {"a": {"300 K": [-197, -67, null, null], "600 K": [-285, -126, -45, null], "900 K": [-228, -171, -67, null]}, "c": {"300 K": [-195, -66, null, null], "600 K": [-284, -125, -45, null], "900 K": [-232, -170, -67, null]}}, "conductivity_over_relaxation_time_1e18_per_ohm_m_s": {"300 K": [0.27, 2.1, null, null], "600 K": [0.24, 2.0, 12, null], "900 K": [0.51, 1.9, 12, null]}, "conductivity_over_relaxation_time_by_axis_1e18_per_ohm_m_s": {"a": {"300 K": [0.26, 2.1, null, null], "600 K": [0.23, 2.0, 12, null], "900 K": [0.51, 1.8, 12, null]}, "c": {"300 K": [0.28, 2.2, null, null], "600 K": [0.25, 2.0, 12, null], "900 K": [0.53, 1.9, 12, null]}}, "undoped_seebeck_coefficient_microvolt_per_K": {"300 K": -680, "600 K": -332, "900 K": -219}, "undoped_seebeck_coefficient_with_scattering_by_density_of_states_microvolt_per_K": {"300 K": -806, "600 K": -366, "900 K": -223}, "undoped_seebeck_coefficient_by_axis_microvolt_per_K": {"a": {"300 K": -685, "600 K": -330, "900 K": -217}, "c": {"300 K": -671, "600 K": -335, "900 K": -224}}, "undoped_conductivity_over_relaxation_time_1e18_per_ohm_m_s": {"300 K": 0.00011, "600 K": 0.045, "900 K": 0.42}, "undoped_conductivity_over_relaxation_time_by_axis_1e18_per_ohm_m_s": {"a": {"300 K": 0.0001, "600 K": 0.045, "900 K": 0.41}, "c": {"300 K": 0.00011, "600 K": 0.047, "900 K": 0.43}}, "undoped_carriers_of_each_sign_per_cm3": {"300 K": 340000000000000.0, "600 K": 1.8e+17, "900 K": 1.9e+18}, "fermi_level_above_the_conduction_band_bottom_eV": {"300 K": [0.02, 0.15, null, null], "600 K": [-0.03, 0.13, 0.49, null], "900 K": [-0.04, 0.1, 0.48, null]}, "conductivity_mass_in_electron_masses": {"300 K": [0.11, 0.13, null, null], "600 K": [0.12, 0.14, 0.23, null], "900 K": [0.14, 0.16, 0.24, null]}, "seebeck_mass_in_electron_masses": {"300 K": [0.093, 0.11, null, null], "600 K": [0.1, 0.11, 0.16, null], "900 K": [0.11, 0.12, 0.16, null]}, "highest_power_factor_over_relaxation_time_1e10_W_per_m_K2_s": {"300 K": 1.1, "600 K": 3.2, "900 K": 5.8}, "doping_at_that_power_factor_per_cm3": {"300 K": 2e+18, "600 K": 9e+18, "900 K": 2e+19}, "seebeck_coefficient_at_that_power_factor_microvolt_per_K": {"300 K": -136, "600 K": -130, "900 K": -122}, "gap_of_these_bands_eV": 0.51}, "ground_state": {"method": "r²SCAN", "program": "dft", "energy_above_hull_meV_per_atom": 18, "magnetic_order": "none"}, "notes_on_the_results": {"notes": ["The undoped crystal's own electrons and holes change the coefficient by 10 μV/K or more up to 10¹⁸ per cm³ at 900 K, and the second set's often at heavier doping and lower temperature too. Those values hang on the gap, and on giving electrons and holes the same relaxation time. r²SCAN usually makes a gap too narrow. HSE06 gives these bands a gap of 1.20 eV.", "The bands have a gap of 0.51 eV, against a gap of 0.53 eV without spin–orbit coupling.", "Within 0.3 eV of their bottom, the conduction bands have minima at Γ (one valley).", "A null Seebeck coefficient at one doping is where the Fermi level would lie over 0.5 eV beyond the gap, which wasn't calculated."]}, "run_times": {"this_property": ["r²SCAN+SOC single point with band energies, 4 runs (8 atoms, 5×5×5 k-mesh): from 12 s (bands at 19 k-points) to 32 s (bands at 110 k-points) on 16 vCPUs (AMD EPYC), summing to 89 s.", "BoltzTraP2, band interpolation and Boltzmann transport (8 atoms, 10 bands, 228 irreducible k-points): 11 s on 4 vCPUs (AMD EPYC).", "BoltzTraP2, band interpolation and search for valleys (8 atoms, 10 bands, 228 irreducible k-points): 11 s on 4 vCPUs (AMD EPYC).", "Together these used 25 vCPU-minutes."]}}